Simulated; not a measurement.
{"formula": "Li3PaU3S8", "space_group": "R-3m", "property": "band gap", "method": {"name": "HSE06, without phonons or spin–orbit coupling", "program": "dft", "known_error": "We have no test on such magnets, and in our tests on four magnetic dioxides of actinides HSE06 missed the measured gap by 0.3 eV on average."}, "notes": ["The least direct gap is taken within one spin.", "HSE06 with spin–orbit coupling isn't set up here for magnets.", "Spin–orbit coupling, which is left out, splits a partly filled f shell, and may change this gap markedly.", "Coordinates of k are in the reciprocal axes of the conventional cell.", "The remaining notes are on the crystal's structure and ground state.", "Few compounds of Pa have been made, so a missing competing phase is likelier than usual.", "A partly filled 5f shell has several states in r²SCAN, and a calculation can end in one that is up to 0.1 eV per atom above the lowest, with another gap and another ranking of the magnetic orders.", "The ground state's moments on protactinium and uranium are the spins alone, without the orbital moments that spin–orbit coupling brings. The real moments on protactinium and uranium, and their order, may be quite different, or they may vanish.", "r²SCAN puts the filled 5f levels of protactinium and uranium too high and the empty ones too low, which can close a gap, and then makes its magnetic order unreliable.", "r²SCAN can give a metal moments that are too large, or that the real one lacks, and can choose the wrong order."], "caution": "Some of these results are doubtful; see the notes after them.", "structure": {"cell": {"a": 8.02, "c": 18.624}, "sites": [["Li", "9d", 0.5, 0, 0.5], ["Pa", "3a", 0, 0, 0], ["U", "9e", 0.5, 0, 0], ["S", "6c", 0, 0, 0.2477], ["S", "18h", 0.1621, 0.8379, 0.083]], "relaxed_in": "r²SCAN", "starting_structure": "a calculated one from the Alexandria database"}, "values": {"band_gap_eV": 0.07, "gap_type": "indirect", "valence_top_at": "zone-boundary point k = (0, 0, 1.5)", "conduction_bottom_at": "Γ", "least_direct_gap_eV": 0.19, "least_direct_gap_at": "Γ", "band_gap_with_spin_orbit_eV": null}, "ground_state": {"method": "r²SCAN", "program": "dft", "energy_above_hull_meV_per_atom": 56, "band_gap_eV": 0.0, "band_gap_with_spin_orbit_eV": 0.0, "magnetic_order": "ferromagnetic", "kind_of_order_is_decided_in_this_method": false}, "notes_on_the_results": {"notes": ["Both edges belong to the majority spin.", "HSE06's state is the lower of two that were found with the d or f orbitals filled differently, by 27 meV per atom.", "The remaining notes are on the crystal's structure and ground state.", "The magnetic order is undecided, since the lowest states are too close to rank with confidence.", "The ground state's bands, in r²SCAN, touch or overlap only slightly, and that functional can close a real gap.", "Spin–orbit coupling takes the ground state's density of states at the Fermi level from 0.19 to 0.32 per eV per atom."]}, "run_times": {"this_property": ["HSE06 single point with band energies (15 atoms, 50 k-points, bands at 5 k-points, spin-polarised): 12 min on 16 vCPUs (Intel Xeon).", "HSE06 single point with band energies, 4 runs (15 atoms, 50 k-points, spin-polarised): from 3.0 min (bands at 5 k-points) to 9.4 min (bands at 19 k-points) on 32 vCPUs, summing to 22 min.", "PBEsol+U single point, 6 runs (15 atoms, 2×2×2 k-mesh, spin-polarised): 7 s to 7.5 min each on 4 vCPUs, summing to 26 min.", "PBEsol+U search for the lowest filling of the orbitals (15 atoms, 2×2×2 k-mesh, spin-polarised, light settings): 94 s on 4 vCPUs (Intel Xeon).", "Together these used 17 vCPU-hours."]}}